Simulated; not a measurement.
{"formula": "Np2ClF5", "space_group": "Immm", "property": "refractive index and optical absorption", "method": {"name": "r²SCAN by independent particles, moved to HSE06's gap, without excitons, local fields, phonons or spin–orbit coupling", "program": "dft", "known_error": "We have no test on magnets, and in our tests on 54 other crystals with direct gaps over 1.2 eV, it missed the refractive index measured below the gap by 3% on average."}, "notes": ["In a magnet one shift for all transitions is crude, and those within an ion's own shell, which colour many such crystals, are missing. With Np, spin–orbit coupling could lower the edge by anything from almost nothing to about 1.2 eV, and no value from this spectrum is corrected for that. If p, d or f levels of Np form a band edge, spin–orbit coupling mixes them, which can brighten a weak or forbidden transition, though not one that parity forbids, and can shrink the spread between polarisations. r²SCAN misplaces the f levels of Np, so the transitions from or to them are unreliable.", "Spin–orbit coupling, which is left out, splits a partly filled f shell, and may change the gap and this spectrum markedly.", "The onsets share the error of HSE06's gap. We have no test on such magnets, and in our tests on four magnetic dioxides of actinides HSE06 missed the measured gap by 0.3 eV on average.", "The remaining notes are on the crystal's structure and ground state.", "A partly filled 5f shell has several states in r²SCAN, and a calculation can end in one that is up to 0.1 eV per atom above the lowest, with another gap and another ranking of the magnetic orders.", "The ground state's moments on neptunium are the spins alone, without the orbital moments that spin–orbit coupling brings. The real moments on neptunium, and their order, may be quite different, or they may vanish.", "r²SCAN puts the filled 5f levels of neptunium too high and the empty ones too low, so the real gap may be much wider than r²SCAN's, as it was by 1.5 to 2 eV in our tests of three dioxides.", "With spin–orbit coupling a gap in r²SCAN is usually too narrow, so it needn't be nearer the real one than the gap without.", "r²SCAN can choose the wrong magnetic order, or give one to a crystal that really has none."], "caution": "Some of these results are doubtful; see the notes after them.", "values": {"refractive_index_at_long_wavelengths": 1.7, "electronic_permittivity": 2.9, "refractive_index_at_589_nm": 1.72, "refractive_index_at_589_nm_by_polarisation": {"along a": 1.75, "along b": 1.68, "along c": 1.75}, "birefringence_at_long_wavelengths": 0.065, "birefringence_at_589_nm": 0.073, "abbe_number": 47, "onset_of_direct_absorption_at_1_per_μm_eV": 3.95, "onset_above_band_gap_eV": 0.13, "onset_of_direct_absorption_at_10_per_μm_eV": 6.25, "direct_absorption_at_589_nm_per_μm": 0, "efficiency_of_an_ideal_solar_cell_0.5_μm_thick_by_direct_absorption_percent": 0.1}, "structure": {"cell": {"a": 3.974, "b": 7.245, "c": 9.323}, "sites": [["Np", "4i", 0, 0, 0.2592], ["Cl", "2b", 0, 0.5, 0.5], ["F", "2c", 0.5, 0.5, 0], ["F", "8l", 0, 0.3212, 0.1831]], "relaxed_in": "r²SCAN", "starting_structure": "a calculated one from the Alexandria database"}, "ground_state": {"method": "r²SCAN", "program": "dft", "energy_above_hull_meV_per_atom": 33, "magnetic_order": "antiferromagnetic", "kind_of_order_is_decided_in_this_method": false}, "notes_on_the_results": {"notes": ["Every transition is moved up by 1.92 eV, which makes the least direct gap 3.90 eV, as in HSE06. The band gap in HSE06 is 3.82 eV, and without phonons nothing is absorbed between the two.", "The transition across r²SCAN's least direct gap is forbidden or nearly so: its Kane energy 2|p|²/m is under 0.01 eV. No transition at that point up to 3.0 eV higher has a mean Kane energy of 1 eV.", "Some polarisation reaches 1 per μm at 3.93 eV, and at 4.06 eV all of them do, a spread of 0.13 eV. By axis, it is first reached at 3.93 eV along a, 3.99 eV along b and 4.06 eV along c.", "Up to 11 eV, the mean ε₂, smoothed by 0.1 eV, has 5 peaks, of which the lowest in energy and the most prominent are 0.29 at 4.3 eV, 1.7 at 6.5 eV, 1.8 at 9.5 eV and 4.4 at 10.9 eV.", "The order of its spins splits polarisations that the given structure makes alike, so the spread of the onsets is unsure, and the birefringence may owe something to that order.", "The remaining notes are on the crystal's structure and ground state.", "Its orders lie further apart than couplings of spins could put them, mostly by their fillings of the 5f orbitals, so the order is in doubt."]}, "run_times": {"this_property": ["HSE06 single point with band energies, 2 runs (16 atoms, 36 k-points, bands at 5 k-points, spin-polarised): 7.8 to 8.5 min each on 16 vCPUs (Intel Xeon).", "PBEsol+U single point, 2 runs (16 atoms, 15 k-points, spin-polarised): 21 to 35 s each on 4 vCPUs (Intel Xeon).", "PBEsol+U search for the lowest filling of the orbitals (16 atoms, 15 k-points, spin-polarised, light settings): 92 s on 4 vCPUs (Intel Xeon).", "r²SCAN single point with independent-particle optics, 2 runs (16 atoms, 160 k-points, spin-polarised): 90 s (1 k-point for the optics, 73 empty bands) and 20 min (103 empty bands, k·p interpolation between the k-points) on 16 vCPUs (Intel Xeon).", "Together these used 10 vCPU-hours."]}}